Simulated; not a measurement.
{"formula": "LiTaO3", "space_group": "R3c", "property": "point defect", "of": {"defect": "interstitial As"}, "method": {"name": "DD-RSH-CAM supercell at one k-point, with the atoms relaxed from where r²SCAN left them after a search in PBEsol, and corrected for its size, with r²SCAN's changes of energy in a larger supercell of 190 atoms", "program": "VASP 6.6.1, with our DFT code for the band gap and the permittivities, and pydefect 0.10.1 for the correction", "known_error": "This sort of defect wasn't checked systematically, but donors' levels deeper than 0.1 eV were 0.4 eV from measured ones on average, and anion vacancies' 0.2 eV; those tests had no larger supercell and no relaxation in the hybrid. This method failed a later check on impurities of many sorts, though it would have passed without the cases in Ge. It missed 6 of 24 measured levels, and we allowed at most a fifth. With each missed one put at a band edge, it was off by 19% of the gap on average, and a guess of mid-gap by 28%. That leaves out 82 more, which it hadn't settled or hadn't been run for. Of the 17 in hosts other than Ge it missed 3, and was off by 14%, against that guess's 25%."}, "notes": ["Charges from +5 to −3 were calculated, in a supercell of 80 atoms whose images lie 10.3 Å apart. There, at one mean-value k-point, away from Γ, VASP relaxed 44 defect structures with PBEsol, and then, with r²SCAN, the best at each charge that the defect held. A relaxation stops, often at its first step in the second functional, once it is predicted to gain under 4 meV more in the first or 8 meV in the second, and that gain is counted. One that runs out of steps may have up to 50 meV left. The size correction (after Kumagai and Oba) uses a static permittivity of 33 to 39 by axis.", "The remaining notes are on the crystal's structure and ground state.", "In a wide-gap oxide of Ti, V, Nb, Ta, Mo or W, the gap in r²SCAN is typically 0 to 15% below the measured edge of absorption, by our tests.", "With spin–orbit coupling a gap in r²SCAN is usually too narrow, so it needn't be nearer the real one than the gap without."], "caution": "Some of these results are doubtful; see the notes after them.", "structure": {"cell": {"a": 5.136, "c": 13.8}, "sites": [["Li", "6a", 0, 0, 0], ["Ta", "6a", 0, 0, 0.2168], ["O", "18b", 0.0471, 0.3437, 0.2856]], "relaxed_in": "r²SCAN", "starting_structure": "a measured one from the Crystallography Open Database"}, "values": {"host_band_gap_eV": 6.68, "stable_charges": [5, 3, -1, -3], "transition_levels": [{"charges": "+5/+3", "above_valence_band_eV": 3.59, "below_conduction_band_eV": 3.09}, {"charges": "+3/-1", "above_valence_band_eV": 5.11, "below_conduction_band_eV": 1.58}, {"charges": "-1/-3", "above_valence_band_eV": 5.29, "below_conduction_band_eV": 1.39}]}, "ground_state": {"method": "r²SCAN", "program": "our DFT code", "energy_above_hull_meV_per_atom": 0, "magnetic_order": "none"}, "notes_on_the_results": {"notes": ["VASP then relaxed the perfect cell and nine of the defect's structures in DD-RSH-CAM, on the same lattice. The perfect cell's atoms moved by up to 0.04 Å, which gained 0.32 eV, and the defect's structures were given the same moves beforehand. The valence-band top is the perfect cell's highest level, moved by r²SCAN's step from its k-point to the true top. The gap of 6.68 eV is DD-RSH-CAM's by our DFT code on r²SCAN's structure, plus the 0.10 eV by which relaxing widened it at the cell's k-point. These values leave out spin–orbit coupling, which narrows the ground state's gap by 0.13 eV. DD-RSH-CAM's share of exact exchange falls from 100% at short range to 22% at long range, which is the inverse of the crystal's electronic permittivity, and is half way between at 0.3 Å. Where a band edge is made of d levels whose shell isn't full, DD-RSH-CAM's gap can be far too wide: by 1 to 3 eV in the monoxides from MnO to NiO (Liu et al., 2020, J. Phys.: Condens. Matter 32, 015502). In our tests it is 0.7 eV too wide in TiO₂, whose shell is empty, and in LiCoO₂, whose cobalt has no moment, it is 6.5 eV where HSE06 gives 4.2.", "With r²SCAN, VASP also relaxed the states that are stable or nearly so in a larger supercell, of 190 atoms whose images lie 13.7 Å apart, and corrected them likewise. That changed their energies by +0.24 eV at +5, +0.09 eV at +4, +0.08 eV at +3, −0.04 eV at +2, −0.04 eV at +1, −0.11 eV at 0, −0.20 eV at −1, −0.20 eV at −2 and −0.13 eV at −3. DD-RSH-CAM wasn't run in that cell, and its energies at those charges are given the same changes.", "As the Fermi level rises through the gap, the defect's charge goes from +5 to +3, then −1, then −3. (+5/+3) lies 3.59 eV above the valence-band top and 3.09 eV below the conduction-band bottom. It takes more than one electron at once (negative U), and there the charge +4 lies 0.72 eV higher. (+3/−1) lies 5.11 eV above the valence-band top and 1.58 eV below the conduction-band bottom. It takes more than one electron at once (negative U), and there the charge +2 lies 0.51 eV higher, +1 lies 0.57 eV higher and 0 lies 0.51 eV higher. (−1/−3) lies 5.29 eV above the valence-band top and 1.39 eV below the conduction-band bottom. It takes more than one electron at once (negative U), and there the charge −2 lies 0.56 eV higher.", "Counting from the valence-band top, the study from r²SCAN's energies, in HSE06's gap of 5.4 eV, has (+5/+3) at 2.62 eV; (+3/−1) at 4.28 eV; (−1/−3) at 4.43 eV. That puts (+5/+3) 2.77 eV, (+3/−1) 1.10 eV and (−1/−3) 0.96 eV below HSE06's conduction-band bottom.", "At a charge of −3, it has 2 Li at 2.26 to 2.54 Å, 4 Ta at 2.49 to 2.66 Å and 4 O at 2.55 to 2.71 Å, and one O atom has moved 1.3 Å away from it. At a charge of −1, it has 2 O at 2.03 to 2.06 Å and 1 Li at 2.28 Å, and one Li atom has moved 1.4 Å away from it. At a charge of +3, it has 3 O at 1.82 to 1.88 Å, and one Li atom has moved 3.1 Å away from it. At a charge of +5, it has 6 O at 1.82 Å, and one Li atom has moved 1.8 Å away from it.", "At a charge of +1 it can rearrange, but the best such structure that was found misses being stable by 0.57 eV where it comes nearest: it has 2 O at 1.81 to 1.97 Å, and one Li atom has moved 1.8 Å away from it.", "The defect's own relaxation in DD-RSH-CAM gained 0.16 eV at +5, 0.14 eV at +4, 0.28 eV at +3, 0.07 eV at +2, 0.22 eV at +1, 0.15 eV at 0, 0.10 eV at −1, 0.09 eV at −2 and 0.08 eV at −3.", "At a charge of +5 at least one starting structure didn't settle, or rearranged the whole cell, and is left out. At a charge of +5 the correction for the cell's size is 1.8 eV. It takes the charge as a point, and hasn't been tested here at so high a charge, so what rests on that state is less sure than usual.", "Only its likeliest places were calculated, so a lower one may have been missed. At a charge of +3 it has pushed one Li so far that it may have taken that atom's site, and left that atom as the interstitial. The two may then cost less apart. Only the nearest neighbours are listed, so longer bonds may be left out.", "The functionals r²SCAN, HSE06 and DD-RSH-CAM agree that this defect can turn positive (a donor level) or negative (an acceptor level), and that it is stable at a charge of +5, +3, −1 and −3. A level counts here however deep it is, and needn't dope the crystal. Of the levels that can be compared, (+5/+3) differs most: r²SCAN, HSE06 and DD-RSH-CAM put it 49%, 50% and 54% of the way up their gaps, and differ by 5% of the gap. These results aren't independent: each hybrid starts from r²SCAN's structures and spins and tries no other charge, and r²SCAN takes HSE06's band edges.", "The remaining notes are on the crystal's structure and ground state.", "Learned potentials relaxed some other structures of this formula and put them higher, and DFT didn't calculate them, so one may still be lower."]}, "run_times": {"this_property": ["Our DFT code, r²SCAN DFPT permittivity and Born charges with their ground state (10 atoms, 108 k-points, further k-points of its own for the field's response): 15 s on 4 vCPUs (AMD EPYC 7R43).", "Our DFT code, RPA@r²SCAN dielectric matrix at one q-point with its ground state (10 atoms, 4 k-points, 943 empty bands, 150 eV screening cutoff): 4 s on 16 vCPUs (AMD EPYC).", "Our DFT code, DD-RSH-CAM single point (10 atoms, 4×4×4 k-mesh): 23 s on 16 vCPUs (Intel Xeon).", "Our DFT code, DD-RSH-CAM's screened stand-in single point with band energies (10 atoms, 4×4×4 k-mesh, bands at 3 k-points): 14 s on 16 vCPUs (AMD EPYC).", "Our DFT code, r²SCAN single point (10 atoms, 108 k-points): 4 s on 4 vCPUs (Intel Xeon 6975P-C).", "Our DFT code, HSE06 single point with band energies (10 atoms, 4×4×4 k-mesh, bands at 3 k-points): 14 s on 16 vCPUs (Intel Xeon).", "Our DFT code, r²SCAN single point with band energies (10 atoms, 6×6×6 k-mesh, bands at 4 k-points): 6 s on 4 vCPUs (AMD EPYC 9R45).", "Our DFT code, r²SCAN DFPT Γ-point phonons, permittivity and Born charges with their ground state (10 atoms, 108 k-points, further k-points of its own for the field's response): 42 s on 4 vCPUs (Intel Xeon Platinum 8259CL).", "pydefect, finite-size charge corrections, 66 runs: 1 to 4 s each on 4 vCPUs (AMD EPYC), summing to 3.1 min.", "Its runs, timed or not, include those on the perfect crystal, and the semilocal search for the defect's structures."]}}